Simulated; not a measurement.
{"formula": "SiC", "space_group": "P6_3mc", "property": "pair of antisites", "of": {"defect": "C and Si on each other's sites", "charge": 0}, "method": {"name": "r²SCAN supercell, relaxed in a fixed cell", "program": "our DFT code", "known_error": "It wasn't checked against measurement; in seven tests a larger cell changed it by up to 0.34 eV, and may change it by more where the two atoms aren't neighbours or leave their sites."}, "notes": ["Two nearby atoms of unlike elements, from among C and Si, were exchanged in a supercell of 96 atoms that repeats every 10.1 Å, and all atoms were relaxed in the fixed cell.", "Only the neutral defect was calculated, though in a crystal with a gap a charged one may cost less.", "The remaining notes are on the crystal's structure and ground state.", "The gap in r²SCAN is typically 20 to 30% too narrow, by our tests."], "caution": "The crystal's structure or ground state is in some doubt; see the notes after the results.", "structure": {"cell": {"a": 3.075, "c": 5.048}, "sites": [["Si", "2b", "1/3", "2/3", 0], ["C", "2b", "1/3", "2/3", 0.3758]], "relaxed_in": "r²SCAN", "starting_structure": "a measured one from the Crystallography Open Database"}, "values": {"energy_to_exchange_two_nearby_atoms_eV": 5.96}, "ground_state": {"method": "r²SCAN", "program": "our DFT code", "energy_above_hull_meV_per_atom": 0, "magnetic_order": "none"}, "notes_on_the_results": {"notes": ["The cheapest pair is C–Si (1.88 Å), whose exchange takes 5.96 eV.", "The mean distance to the atoms that were nearest to each site goes from 1.89 to 2.11 Å with Si on C's site (3 Si and 1 C, which end at 1.85 to 2.20 Å) and from 1.89 to 1.71 Å with C on Si's site (1 Si and 3 C, which end at 1.65 to 1.85 Å).", "The crystal's gap in r²SCAN is 2.65 eV, and the swap leaves no level deep in it, and no free electrons or holes. Its filled levels lie up to about 0.2 eV above the valence band.", "A learned potential (PET-OMat) gave DFT its first guesses, and found no other low minimum by pushing the atoms around this pair, leaving aside any in which it goes back. Also relaxed: C–Si (1.90 Å), 0.20 eV higher. The relaxation kept any symmetry that the pair has, which may be all that stops its atoms from going back.", "The remaining notes are on the crystal's structure and ground state.", "Another structure of this formula is level with the crystal within the error of its estimate. The estimate rests on a stored DFT result in VASP's r²SCAN, shifted by a fit to the scale of our DFT code's r²SCAN. Only the shift depends on a structure that a learned potential relaxed."]}, "run_times": {"this_property": ["The learned potential PET-OMat, relaxations of a supercell with an antisite pair (96 atoms, 2 defect positions): 38 s on 16 vCPUs (AMD EPYC).", "Our DFT code, r²SCAN relaxation in a fixed cell, 3 runs (96 atoms, 2×2×2 k-mesh): from 16 s (6 steps) to 29 s (4 steps) on 16 vCPUs (AMD EPYC), summing to 64 s.", "Our DFT code, r²SCAN single point, 5 runs (96 atoms): from 23 s to 33 s (both of those: 2×2×2 k-mesh, spin-polarised) on 16 vCPUs, summing to 2.4 min.", "Our DFT code, r²SCAN single point, 2 runs (4 atoms): 5 s (192 k-points) and 6 s (648 k-points) on 4 vCPUs (AMD EPYC).", "Together these used 66 vCPU-minutes.", "Its runs, timed or not, include those on the perfect crystal."]}}